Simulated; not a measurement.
{"material": "amorphous Ta₂O₅", "defect": "interstitial H", "method": "These results are calculated by density functional theory, in the hybrid HSE06 unless a key names another functional. The film is modelled by 6 periodic cells, with no surface, which were chosen from 8 for a low energy and a wide gap. First the learned potential PET-MAD-S 1.6 quenched them from the melt at about 70 K/ps, with springs to keep hot anions from pairing. r²SCAN then aged each by keeping whichever of over 100 local disturbances lowered it, and r²SCAN+rVV10 relaxed it to zero stress. Plain r²SCAN then relaxed its atoms once more. Each site is a random hollow of a cell. The film only relaxes about the defect, and isn't melted or annealed with it, so an impurity that was there during growth may be bonded otherwise. The search can move the defect by a bond or more, and to another place at each charge. Our plane-wave PAW DFT code relaxed each charge at fixed volume and spin, first in r²SCAN (500 eV) from distorted starts and from the neighbouring charges' structures, and then in HSE06 (450 eV) from the best of those, at Γ. Spin–orbit coupling and zero-point motion are left out. Charged cells have Kumagai and Oba's correction, and vertical levels that of Gake et al., both in our own code, with the film's dielectric constants from perturbation theory in r²SCAN, at Γ in one to three of its cells.", "known_error": "In our tests, mostly on vacancies, H and main-group guests in oxides and nitrides, a site's thermodynamic level in HSE06 moved by 0.05 eV in VASP at the same structures (root mean square), by 0.2 in a cell four times as large, and by 0.2 with 60% more starts, which moved a mean of six sites by 0.1. Most hardly moved, and a few by 1 eV or more. Those starts moved HSE06's vertical levels by 0.4 eV, and formation energies in both HSE06 and r²SCAN by 0.2, apart from two sites in Si₃N₄. Where we compared them, HSE06's gaps of such cells lay from about 1.5 eV under measured ones (SiO₂ and AlN) to about 1 over (Nb₂O₅), so whether a level near an edge is in a real film's gap isn't settled.", "check_against_measurements": "In HSE06, eleven vertical levels in amorphous oxides were 0.9 eV from measured absorption, photoemission and detrapping energies (root mean square), which misses our bar of 0.6, though an absorption also has the attraction that these leave out. The error in a change was 1.2 eV, against 2.1 for predicting none. HSE06's thermodynamic levels in two silicate glasses failed against redox potentials in melts: under 80% of pairs were in order, and changes were worse than predicting none. A melt compensates each charge and these cells don't, and the errors follow the defect's charge, by about 1 eV for each unit.", "definitions": "A level is the Fermi level at which two relaxed charges are equal in energy, whatever barrier lies between them. A vertical level keeps the atoms of its first charge, and has no attraction between electron and hole. Each method's edges are its own highest filled and lowest empty levels of the same cell with nothing added. They can be tail states, and they and the film's own traps can lie on the miscoordinated atoms that a fast quench leaves. U is the level at which a charge gains an electron less that at which it loses one. It is given only at sites where every carrier is on or beside the defect, so its mean needn't be the difference of the mean levels. A carrier counts as spread if under about half of it lies in a sphere of 15 atoms' volume. So small a cell can't hold a shallow, hydrogen-like state. A state with no unpaired electron is spin-restricted. Each method has its own state of each charge, which is the lowest that it found, except that one with a spread carrier has to be 0.7 eV lower to count, and one with a carrier trapped elsewhere 0.5 eV. Charges that weren't tried can be lower, as the film itself can trap further carriers. A bond is any contact within 0.45 Å of the covalent radii's sum that no third atom bridges at over 80°. Formation energies have the Fermi level at the method's own valence edge, and exchange atoms with H₂ molecules. They leave out what the glass itself gained, where undoing the defect shows a gain. An atom's spin or share is that in its Voronoi cell.", "charges_tried": ["+1", "0", "−1"], "site": "12 of 12", "place_angstrom": [2.0, 8.77, 0.42], "the_host_cells_atoms_by_number_of_bonds_in_r2scan": {"O": {"2": 54, "3": 21}, "Ta": {"4": 1, "5": 9, "6": 18, "7": 2}}, "structure_before_relaxing_made_from_the_r2scan_host": {"lattice_angstrom": [[11.771, -0.259, -0.158], [-0.258, 11.714, 0.072], [-0.147, 0.063, 10.835]], "positions_angstrom": {"O1": [6.88, 5.65, 2.78], "O2": [3.8, 0.93, 8.19], "O3": [10.75, 1.14, 3.87], "O4": [6.19, 8.53, 7.12], "O5": [8.62, 11.17, 3.33], "O6": [0.07, 5.25, 7.31], "O7": [11.25, 5.93, 4.68], "O8": [5.7, 2.17, 9.89], "O9": [7.59, 6.25, 7.73], "O10": [4.79, 5.9, 7.98], "O11": [0.36, 3.97, 9.86], "O12": [8.88, 4.71, 0.42], "O13": [8.34, 9.63, 6.53], "O14": [4.68, 4.22, 3.54], "O15": [10.03, 8.7, 3.91], "O16": [6.92, 3.32, 1.42], "O17": [3.72, 3.0, 0.75], "O18": [0.02, 7.33, 10.18], "O19": [7.99, 8.76, 2.0], "O20": [2.47, 4.02, 6.28], "O21": [2.38, 10.32, 9.46], "O22": [5.54, 10.63, 3.24], "O23": [1.29, 1.76, 7.26], "O24": [2.24, 11.01, 6.67], "O25": [1.93, 5.25, 3.95], "O26": [4.18, 1.75, 5.39], "O27": [5.2, 10.63, 8.81], "O28": [0.22, 9.36, 5.98], "O29": [8.71, 3.28, 3.51], "O30": [5.91, 9.42, 0.52], "O31": [2.63, 3.12, 8.89], "O32": [11.24, 0.87, 9.79], "O33": [4.19, 6.58, 5.5], "O34": [7.0, 7.18, 4.82], "O35": [10.67, 11.43, 1.7], "O36": [6.95, 1.12, 4.34], "O37": [3.32, 9.97, 1.47], "O38": [2.08, 2.46, 3.25], "O39": [4.24, 0.28, 0.14], "O40": [1.94, 1.11, 10.06], "O41": [7.75, 3.27, 7.35], "O42": [1.88, 0.48, 1.67], "O43": [-0.07, 3.37, 5.35], "O44": [5.27, 11.01, 6.23], "O45": [9.28, 1.61, 5.73], "O46": [8.77, 1.92, 9.84], "O47": [9.37, 9.86, 0.3], "O48": [9.12, 7.62, 10.1], "O49": [10.74, 8.2, 1.55], "O50": [4.25, 6.86, 3.08], "O51": [7.81, 0.35, 7.66], "O52": [9.7, 5.87, 2.59], "O53": [6.9, 6.97, 10.6], "O54": [10.74, 9.3, 8.57], "O55": [1.86, 6.74, 6.01], "O56": [1.03, 7.52, 3.08], "O57": [8.87, 1.57, 1.63], "O58": [0.51, 10.06, 0.28], "O59": [6.21, 4.84, 5.71], "O60": [0.43, 10.75, 3.52], "O61": [9.99, 5.4, 8.98], "O62": [2.64, 8.86, 4.65], "O63": [4.86, 3.24, 7.58], "O64": [4.79, 1.31, 2.74], "O65": [1.16, 0.84, 4.98], "O66": [9.68, 7.58, 6.49], "O67": [11.65, 2.16, 1.5], "O68": [6.76, 0.35, 0.83], "O69": [10.55, 11.29, 6.5], "O70": [6.91, 4.48, 9.39], "O71": [3.49, 8.67, 7.61], "O72": [2.02, 6.32, 8.67], "O73": [3.15, 11.3, 4.21], "O74": [10.78, 2.15, 7.67], "O75": [7.52, 9.66, 9.23], "Ta76": [7.51, 8.73, 10.9], "Ta77": [8.28, 4.61, 2.24], "Ta78": [7.33, 2.0, 0.21], "Ta79": [5.55, 5.86, 4.2], "Ta80": [9.51, 9.79, 2.37], "Ta81": [8.82, 1.89, 7.7], "Ta82": [6.67, 10.31, 7.66], "Ta83": [0.74, 2.27, 9.05], "Ta84": [7.74, 7.66, 6.42], "Ta85": [3.79, 2.84, 2.63], "Ta86": [1.61, 10.39, 4.97], "Ta87": [8.26, 5.8, 9.72], "Ta88": [5.14, 0.19, 4.53], "Ta89": [2.67, 7.04, 4.08], "Ta90": [10.46, 1.18, 0.57], "Ta91": [0.7, 1.01, 3.05], "Ta92": [11.39, 1.3, 5.82], "Ta93": [3.27, 2.45, 6.86], "Ta94": [0.82, 4.99, 5.5], "Ta95": [3.26, 6.86, 7.36], "Ta96": [0.15, 5.69, 9.08], "Ta97": [8.71, 1.35, 3.82], "Ta98": [3.45, 10.6, 8.03], "Ta99": [10.39, 9.36, 6.75], "Ta100": [3.81, 2.0, 9.96], "Ta101": [5.1, 10.8, 1.44], "Ta102": [10.8, 8.6, 10.43], "Ta103": [10.94, 7.14, 3.25], "Ta104": [6.14, 4.61, 7.6], "Ta105": [2.13, 10.98, 0.42], "H106": [2.0, 8.77, 0.42]}}, "gap_in_hse06_ev": 4.88, "gap_in_r2scan_ev": 3.79, "levels": [{"charges": "+1/0", "above_valence_edge_in_hse06_ev": 4.64, "below_conduction_edge_in_hse06_ev": 0.24, "above_valence_edge_in_r2scan_ev": 4.31, "notes_on_hse06": ["Here a carrier lies mainly on the film's atoms beyond the defect's first neighbours at charge 0, in a trap that the film has anyway or that the defect made."]}, {"charges": "0/−1", "above_valence_edge_in_hse06_ev": 3.25, "below_conduction_edge_in_hse06_ev": 1.63, "above_valence_edge_in_r2scan_ev": 1.91, "notes_on_hse06": ["Here a carrier lies mainly on the film's atoms beyond the defect's first neighbours at charge 0, in a trap that the film has anyway or that the defect made."]}, {"charges": "+1/−1", "above_valence_edge_in_hse06_ev": 3.94, "below_conduction_edge_in_hse06_ev": 0.93, "above_valence_edge_in_r2scan_ev": 3.11}], "vertical_levels": [{"from_charge": "−1", "to_charge": "0", "above_valence_edge_in_hse06_ev": 0.1, "below_conduction_edge_in_hse06_ev": 4.78}], "states_in_hse06": [{"charge": "+1", "unpaired_electrons": 0, "carriers": "on or beside the defect", "lowest_of_the_charges_tried_at_fermi_levels": "below 3.94 eV", "formation_energy_in_hse06_ev": -3.87, "formation_energy_in_r2scan_ev": -3.0, "correction_included_in_hse06_ev": 0.1, "bonds_of_the_added_H": "O at 0.96 Å", "unpaired_electrons_tried_in_either_method": [0], "starts": {"HSE06": 1, "r²SCAN": 25}, "largest_force_ev_per_angstrom": 0.018, "relaxed_positions_of_atoms_that_moved_over_0.15_angstrom": {"O19": [7.97, 8.91, 1.94], "O30": [5.88, 9.27, 0.45], "O53": [6.8, 7.03, 10.48], "O64": [4.79, 1.46, 2.84], "O75": [7.53, 9.82, 9.23], "Ta76": [7.57, 8.88, 10.82], "H106": [6.01, 6.76, -0.29]}}, {"charge": "0", "unpaired_electrons": 1, "carriers": "some trapped elsewhere in the film", "formation_energy_in_hse06_ev": 0.77, "formation_energy_in_r2scan_ev": 1.31, "bonds_of_the_added_H": "O at 0.96 Å", "atoms_with_most_spin": [{"atom": "Ta97", "spin": 0.46, "from_the_added_atom_angstrom": 7.2, "bonds": "O at 1.86, O at 2.00, O at 2.02, O at 2.09, O at 2.11, O at 2.14 Å"}], "other_minima": [{"uncorrected_energy_over_this_in_hse06_ev": 0.56, "unpaired_electrons": 1, "carriers": "on or beside the defect"}], "unpaired_electrons_tried_in_either_method": [1], "starts": {"HSE06": 2, "r²SCAN": 26}, "largest_force_ev_per_angstrom": 0.025, "relaxed_positions_of_atoms_that_moved_over_0.15_angstrom": {"O5": [8.72, 11.08, 3.41], "O30": [5.9, 9.26, 0.51], "O57": [8.84, 1.41, 1.65], "O64": [4.77, 1.43, 2.85], "H106": [6.02, 6.73, -0.22]}}, {"charge": "−1", "unpaired_electrons": 0, "lowest_of_the_charges_tried_at_fermi_levels": "above 3.94 eV", "formation_energy_in_hse06_ev": 4.02, "formation_energy_in_r2scan_ev": 3.23, "correction_included_in_hse06_ev": -0.02, "bonds_of_the_added_H": "Ta at 1.92, Ta at 1.96 Å", "other_minima": [{"uncorrected_energy_over_this_in_hse06_ev": 1.64, "unpaired_electrons": 0, "carriers": "some spread over the cell"}], "unpaired_electrons_tried_in_either_method": [0], "starts": {"HSE06": 2, "r²SCAN": 20}, "largest_force_ev_per_angstrom": 0.045, "relaxed_positions_of_atoms_that_moved_over_0.15_angstrom": {"O1": [6.99, 5.48, 2.86], "O2": [3.69, 0.91, 8.38], "O5": [8.45, 11.06, 3.48], "O8": [5.41, 2.27, 10.13], "O12": [8.83, 4.98, 0.36], "O15": [9.96, 8.52, 3.97], "O16": [7.14, 3.23, 1.33], "O17": [3.4, 3.01, 0.9], "O19": [7.92, 8.6, 1.89], "O21": [2.13, 10.23, 9.54], "O22": [5.45, 10.7, 3.13], "O24": [2.38, 11.02, 6.77], "O26": [4.16, 1.65, 5.57], "O28": [0.23, 9.44, 6.13], "O29": [8.96, 3.08, 3.2], "O30": [5.84, 9.31, 0.44], "O32": [10.86, 1.04, 9.67], "O35": [10.68, 11.01, 2.22], "O36": [6.94, 1.25, 4.22], "O37": [3.23, 9.76, 1.46], "O38": [1.91, 2.35, 3.39], "O39": [3.99, 0.11, 0.14], "O40": [1.65, 1.11, 10.16], "O41": [7.71, 3.35, 7.13], "O42": [2.01, 0.32, 1.8], "O44": [5.54, 11.03, 6.04], "O46": [8.29, 2.05, 9.5], "O47": [9.22, 10.15, 0.49], "O48": [9.21, 7.77, 10.25], "O51": [7.8, 0.38, 7.47], "O52": [9.87, 5.75, 2.55], "O53": [6.88, 7.19, 10.19], "O57": [8.91, 1.16, 1.19], "O58": [-0.06, 10.75, 0.15], "O60": [0.74, 10.5, 3.56], "O61": [10.01, 5.57, 8.89], "O62": [2.7, 8.74, 4.78], "O64": [4.65, 1.5, 2.88], "O65": [1.07, 0.61, 5.11], "O67": [11.62, 1.48, 1.44], "O68": [6.53, 0.24, 0.73], "O69": [10.46, 11.33, 6.66], "O74": [10.68, 2.24, 7.58], "O75": [7.57, 9.88, 9.19], "Ta76": [7.51, 8.85, 10.77], "Ta77": [8.39, 4.55, 2.15], "Ta78": [7.25, 1.85, 0.14], "Ta80": [9.31, 9.65, 2.55], "Ta83": [0.57, 2.28, 9.09], "Ta85": [3.55, 2.92, 2.77], "Ta86": [1.73, 10.29, 5.1], "Ta87": [8.29, 5.96, 9.61], "Ta90": [10.49, 0.33, 0.53], "Ta91": [0.7, 0.72, 3.13], "Ta93": [3.27, 2.4, 7.01], "Ta98": [3.36, 10.59, 8.24], "Ta100": [3.57, 1.96, 10.17], "Ta101": [4.95, 10.63, 1.35], "Ta102": [10.98, 8.67, 10.57], "Ta105": [1.88, 10.77, 0.51], "H106": [1.17, 9.0, 0.6]}}]}